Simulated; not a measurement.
{"formula": "Sr6IrCu", "space_group": "C2/m", "property": "one free layer's structure and bands, and the energy to peel it off the crystal", "method": {"name": "r²SCAN+rVV10", "program": "dft", "known_error": "In our tests its exfoliation energies lay within the wide scatter of measurements for three crystals and 35% under the one measurement for a fourth, and of gapless layers only graphene has been compared, whose work function it put 0.3 eV too low."}, "notes": ["The layer's values leave out spin–orbit coupling.", "The layer was relaxed with about 14 Å of vacuum between its images, keeping its symmetry, and wasn't tested for distortions or unstable vibrations. Its cell is converged to about 0.3% by its stress, with any steps made between relaxations in fixed cells.", "The space group and the ground state are the bulk crystal's, as are the sizes of the errors in the later notes, though their warnings about the method hold for the layer too."], "caution": "Some of these results are doubtful; see the notes after them.", "values": {"exfoliation_energy_meV_per_Å2": 41.0, "exfoliation_energy_meV_per_atom": 269, "layer_band_gap_eV": 0.0, "layer_states_at_fermi_level_per_eV_per_atom": 0.48, "layer_work_function_eV": 2.32, "layer_magnetic_order": "none", "layer_thickness_between_outermost_nuclei_Å": 3.95, "layer_strain_when_freed_percent": {"least": -2.3, "greatest": 2.2}, "layer_spacing_in_the_crystal_Å": 6.45, "shortest_contact_between_layers_Å": 4.38}, "structure": {"free_layer": {"layer_group_in_its_standard_setting": "cmmm", "cell": {"a": 7.371, "b": 7.371, "gamma": 105.07}, "columns": ["element", "x", "y", "height_Å"], "atoms": [["Sr", 0.2379, 0.2379, -1.974], ["Sr", 0.7621, 0.7621, -1.974], ["Sr", 0.2466, 0.7534, 0.0], ["Sr", 0.7534, 0.2466, 0.0], ["Sr", 0.2379, 0.2379, 1.974], ["Sr", 0.7621, 0.7621, 1.974], ["Ir", 0.0, 0.0, 0.0], ["Cu", 0.5, 0.5, 0.0]], "relaxed_in": "r²SCAN+rVV10"}, "bulk_crystal": {"cell": {"a": 7.43, "b": 12.898, "c": 7.416, "beta": 107.5}, "sites": [["Sr", "4i", 0.2476, 0, 0.7609], ["Sr", "8j", 0.2346, 0.1582, 0.2432], ["Ir", "2a", 0, 0, 0], ["Cu", "2d", 0, 0.5, 0.5]], "relaxed_in": "r²SCAN+rVV10", "starting_structure": "a calculated one from the Alexandria database"}}, "ground_state": {"method": "r²SCAN+rVV10", "program": "dft", "energy_above_hull_meV_per_atom": 60, "magnetic_order": "none"}, "notes_on_the_results": {"notes": ["Those differ slightly, which adds to the error of any difference between the runs, and can by itself fail a check.", "The shortest contact between the crystal's layers is Sr–Sr, which may be partly a chemical bond, unlike those in the van der Waals crystals of our tests."]}, "run_times": {"this_property": ["r²SCAN+rVV10 single point, 5 runs (8 atoms, 704 k-points): 29 to 44 s each on 16 vCPUs (AMD EPYC), summing to 3.1 min.", "r²SCAN+rVV10 single point (8 atoms, 64 k-points, cell with vacuum): 26 s on 4 vCPUs (AMD EPYC).", "r²SCAN+rVV10 single point, 3 runs (8 atoms, 64 k-points, cell with vacuum): from 30 s to 3.0 min (spin-polarised) on 16 vCPUs (AMD EPYC), summing to 5.7 min.", "r²SCAN+rVV10 relaxation in a fixed cell, 4 runs (8 atoms, 64 k-points, cell with vacuum): from 79 s (4 steps) to 2.5 min (6 steps) on 16 vCPUs (AMD EPYC), summing to 6.8 min.", "r²SCAN+rVV10 relaxation in a fixed cell, 2 runs (8 atoms, 64 k-points, cell with vacuum): 18 s (3 steps) and 21 s (4 steps) on 16 vCPUs (AMD EPYC).", "r²SCAN+rVV10 single point with band energies (8 atoms, 64 k-points, bands at 68 k-points, cell with vacuum): 23 s on 16 vCPUs (AMD EPYC).", "Together these used 4.5 vCPU-hours."]}}